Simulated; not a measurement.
{"formula": "Rb3PaU3Se8", "space_group": "R-3m", "property": "Bader charges", "method": {"name": "r²SCAN+rVV10, with Bader's analysis of the density", "program": "our DFT code", "known_error": "In our tests on over 100 crystals, our DFT code's and VASP's mean charges of an element differed by 0.01 e in the median, and by about 0.3 e at most, in perchlorates, where our DFT code's match a calculation with all the electrons."}, "notes": ["Sites are numbered by element in the order of the structure's list, and are given only where an element's atoms differ by 0.05 e or more.", "A Bader charge is not an oxidation state: in a salt it's usually smaller, and in an alloy it also counts how the atoms share the space.", "Our own script averages the atoms' charges, and gives any maximum of the density on a bond between two like atoms of a non-metal or metalloid to those atoms.", "The values leave out spin–orbit coupling.", "The remaining notes are on the crystal's structure and ground state.", "Few compounds of Pa have been made, so a missing competing phase is likelier than usual.", "A partly filled 5f shell has several states in r²SCAN, and a calculation can end in one that is up to 0.1 eV per atom above the lowest, with another gap and another ranking of the magnetic orders.", "The ground state's moments on protactinium and uranium are the spins alone, without the orbital moments that spin–orbit coupling brings. The real moments on protactinium and uranium, and their order, may be quite different, or they may vanish.", "r²SCAN puts the filled 5f levels of protactinium and uranium too high and the empty ones too low, so the real gap may be much wider than r²SCAN's.", "r²SCAN+rVV10 can choose the wrong magnetic order, or give one to a crystal that really has none."], "caution": "The crystal's structure or ground state is in some doubt; see the notes after the results.", "structure": {"cell": {"a": 8.534, "c": 24.054}, "sites": [["Rb", "9d", 0.5, 0, 0.5], ["Pa", "3a", 0, 0, 0], ["U", "9e", 0.5, 0, 0], ["Se", "6c", 0, 0, 0.2659], ["Se", "18h", 0.1636, 0.8364, 0.0658]], "relaxed_in": "r²SCAN+rVV10", "starting_structure": "a calculated one from the Alexandria database"}, "values": {"mean_charges_e": {"Rb": 0.8, "Pa": 2.06, "U": 1.85, "Se": -1.25}, "charges_of_unlike_sites_e": {"Se1": -1.3, "Se2": -1.23}, "mean_basin_volumes_Å3": {"Rb": 29.2, "Pa": 21.8, "U": 22.8, "Se": 38.7}}, "ground_state": {"method": "r²SCAN+rVV10", "program": "our DFT code", "energy_above_hull_meV_per_atom": 10, "magnetic_order": "ferromagnetic", "kind_of_order_is_decided_in_this_method": false}, "notes_on_the_results": {"notes": ["The basins leave out 4% of the cell, where the density is under 0.001 electrons per bohr³.", "The remaining notes are on the crystal's structure and ground state.", "The magnetic order is undecided, since the lowest states are too close to rank with confidence."]}, "run_times": {"this_property": ["Our DFT code, r²SCAN+rVV10 single point with Bader charges (15 atoms, 256 k-points, spin-polarised): 29 min on 16 vCPUs (Intel Xeon)."]}}